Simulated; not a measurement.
{"formula": "Sr7YbIr2O12", "space_group": "R32", "property": "band gap", "method": {"name": "HSE06, without phonons or spin–orbit coupling", "program": "dft", "known_error": "In our tests HSE06 and r²SCAN disagreed on which magnets are half-metals, as on Co₂MnSi and Co₂FeSi, and we have no test of one spin's gap against measurement."}, "notes": ["HSE06 exaggerates a metal's splitting of the spins, and can make a half-metal of one that really has no such gap, or no moments.", "The calculation keeps the crystal's symmetry, so it could miss a gap that needs orbitals or charges to order, or atoms to pair.", "Spin–orbit coupling, which is left out, can open a gap in a partly filled 4d or 5d shell.", "An atomic sphere holds only a third to three quarters of a 4d or 5d ion's spin.", "The remaining notes are on the crystal's structure and ground state.", "r²SCAN binds trivalent Yb too weakly, by about 0.6 eV for each Yb atom beyond its usual error, and divalent YbCl₂ by 0.4, in our tests against measurement. It also puts Yb's filled 4f levels too high, which narrows the gap of a compound of divalent Yb or closes it.", "r²SCAN can give a metal moments that are too large, or that the real one lacks, and can choose the wrong order."], "caution": "The crystal's structure or ground state is in some doubt; see the notes after the results.", "values": {"band_gap_eV": 0.0, "gap_of_one_spin_eV": 3.87, "sizes_of_the_largest_moments_within_atomic_spheres_μB": {"Yb": 0.97, "Ir": 0.25}}, "structure": {"cell": {"a": 9.764, "c": 11.58}, "sites": [["Sr", "3a", 0, 0, 0], ["Sr", "9d", 0.3651, 0, 0], ["Sr", "9e", 0.6325, 0, 0.5], ["Yb", "3b", 0, 0, 0.5], ["Ir", "6c", 0, 0, 0.2561], ["O", "18f", 0.0246, 0.8445, 0.6358], ["O", "18f", 0.0247, 0.1827, 0.1523]], "relaxed_in": "r²SCAN", "starting_structure": "a guess, made by putting other elements into another crystal's structure, and relaxing or resizing it with learned potentials"}, "ground_state": {"method": "r²SCAN", "program": "dft", "energy_above_hull_meV_per_atom": 8, "band_gap_eV": 0.0, "band_gap_with_spin_orbit_eV": 0.0, "magnetic_order": "ferromagnetic"}, "notes_on_the_results": {"notes": ["It is a half-metal in HSE06: the majority spin has a gap of 3.87 eV, with the Fermi level about 0.4 eV above the gap's lower edge.", "In r²SCAN it is a half-metal too.", "The remaining notes are on the crystal's structure and ground state.", "The Ir ions lie on a symmetry axis and, by a rough count from the net moment, may have their d level partly filled. Uniform strains that split it led to no clearly lower state, but no run started from a Jahn–Teller distortion that alternates from ion to ion. So r²SCAN could have missed a gap that needs such a distortion, or an order of the orbitals or charges.", "The ground state's Fermi level lies about 0.5 eV below a gap of about 2.3 eV, with 2 holes between them for every 22 atoms.", "With an open 4f shell on Yb, the crystal may really have a gap: in our tests r²SCAN left none in NaYbS₂, to which HSE06 gave 2.2 eV."]}, "run_times": {"this_property": ["HSE06 single point with band energies (22 atoms, 54 k-points, bands at 5 k-points, spin-polarised): 27 min on 16 vCPUs (Intel Xeon).", "HSE06 single point with band energies (22 atoms, 54 k-points, bands at 5 k-points, spin-polarised): 15 min on 32 vCPUs (Intel Xeon).", "PBEsol+U single point, 4 runs (22 atoms, 3×3×3 k-mesh, spin-polarised): 74 s to 3.9 min each on 4 vCPUs (Intel Xeon), summing to 8.8 min.", "PBEsol+U search for the lowest filling of the orbitals (22 atoms, 3×3×3 k-mesh, spin-polarised, light settings): 4.3 min on 4 vCPUs (Intel Xeon).", "Together these used 16 vCPU-hours."]}}